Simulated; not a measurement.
{"formula": "Sr2MgReO6", "space_group": "C2/m", "property": "orbital make-up of the electronic states", "method": {"name": "r²SCAN, with Löwdin's projections of the states", "program": "our DFT code", "known_error": "In our tests on 61 crystals, our DFT code and VASP agreed within 0.05 eV on a centre and 1 point on a share nine times in ten, but another choice of orbitals often changes a share by 10 to 60% of itself, and typically moves a centre by 0.1 eV, or by 0.3 for an early metal's d and 0.7 for a metal's p."}, "notes": ["Our DFT code projects the states on free atoms' orbitals, made orthogonal by Löwdin's method, and our own script averages over energy, so counts and shares are approximate.", "A shell's centre is the mean energy of the middle 80% of its filled states, over all its element's atoms, and its marks are the means around their 10% and 90% points. Its count includes its share of the bonds, so a formally empty shell has one too.", "What a shell has below the lowest energy that is counted, as in the 2s bands of N, O and F, is left out, so its count can be short.", "Energies are from the Fermi level, and states are counted down to −12 eV. A shell may have gaps between its marks, so its centre is a mean and needn't be a level. Weight in a distant band can pull a mark far out, and the centre too.", "Densities of states are of both spins, and are converged to about 5%, except beside narrow peaks and in dips. Those at the Fermi level are averaged over about 0.1 eV, so beside a steep edge they take in its tail.", "The rest of the states lies in shells that aren't named, such as most elements' outer s, or in no orbital, as between the atoms. Most metals' empty p shells aren't projected on, so their neighbours' counts and shares take in part of that weight.", "The empty d shell of Sr is projected on for the shares, and not for the counts.", "The d shell of Sr is wide enough to take in part of the neighbours' states, so its weight at the Fermi level can be too high.", "These states are calculated without spin–orbit coupling, which would split Re 5d.", "The remaining notes are on the crystal's structure and ground state.", "Without a U, r²SCAN can turn an insulating oxide or halide with moments into a metal.", "The magnetic orders were compared without spin–orbit coupling, which is strong on Re, and can change which is lowest.", "r²SCAN can give a metal moments that are too large, or that the real one lacks, and can choose the wrong order."], "structure": {"cell": {"a": 9.651, "b": 5.559, "c": 5.601, "beta": 125.41}, "sites": [["Sr", "4i", 0.2499, 0, 0.749], ["Mg", "2a", 0, 0, 0], ["Re", "2d", 0, 0.5, 0.5], ["O", "4i", 0.2586, 0, 0.2182], ["O", "8j", 0.0206, 0.2582, 0.2795]], "relaxed_in": "r²SCAN", "starting_structure": "a measured one from the Crystallography Open Database"}, "values": {"filled_shells": {"Re 5d": {"electrons_per_atom": 4.1, "centre_eV": -6.5, "lower_mark_eV": -7.7, "upper_mark_eV": -1.2}, "O 2p": {"electrons_per_atom": 5.1, "centre_eV": -4.65, "lower_mark_eV": -7.3, "upper_mark_eV": -3.0}}, "states_at_the_fermi_level_per_eV_per_atom": 0.35, "mean_states_per_eV_per_atom_in_ranges_from_the_fermi_level": {"−1.5 to 0 eV": 0.066, "−0.3 to 0 eV": 0.27, "0 to 0.3 eV": 0.35, "0 to 1.5 eV": 0.33}, "shares_at_the_fermi_level_percent": {"Re 5d": 56, "O 2p": 36, "Sr 4d": 4, "the rest": 4}, "states_at_the_fermi_level_per_eV_per_atom_of_its_element": {"Sr 4d": 0.077, "Re 5d": 1.92, "O 2p": 0.21}}, "ground_state": {"method": "r²SCAN", "program": "our DFT code", "energy_above_hull_meV_per_atom": 0, "magnetic_order": "ferromagnetic"}, "notes_on_the_results": {"notes": ["Within 1.5 eV of the Fermi level the density of states, per eV and atom and averaged over about 0.1 eV, is highest (0.44) at +0.55 eV. It stays above half of that from −0.23 to +1.33 eV. Unaveraged, it is under 0.002, as in a gap or a very light band, from about −2.47 to −0.52 eV.", "The remaining notes are on the crystal's structure and ground state.", "The crystal's relaxation began in space group I4/mmm with 10 atoms in the primitive cell, and didn't keep that symmetry.", "The ground state's Fermi level lies about 0.5 eV above a gap of about 1.9 eV, with 1 electron between them for every 10 atoms."]}, "run_times": {"this_property": ["Our DFT code, r²SCAN single point with density of states, 2 runs (40 atoms, 8×8×8 k-mesh, 14×14×14 k-mesh for the density of states, spin-polarised): 24 to 26 min each on 16 vCPUs (AMD EPYC).", "Of these, the runs added for the analysis of the shells (methods run: r²SCAN) used 6.5 vCPU-hours.", "Of these, the runs added for the analysis of the Fermi level (methods run: r²SCAN) used 7.1 vCPU-hours.", "A calculation may also rest on runs that weren't added for it."]}}